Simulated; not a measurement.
{"formula": "Li4SrYb2P4", "space_group": "Immm", "property": "electric field gradients and quadrupole couplings", "method": {"name": "r²SCAN", "program": "dft", "known_error": "In our tests on 74 crystals, none a known magnet or with a U, 83 quadrupole couplings lay typically 10% from the measured ones, but small ones can be far off, and in four salts with nearly degenerate d orbitals Fe's Mössbauer splittings were mostly 1.6 to 3 times too large."}, "notes": ["The gradients are for atoms at rest. Vzz is the tensor's principal value of largest size. A coupling is the size of eQVzz/h, for the isotope's tabulated quadrupole moment Q (Stone, IAEA, INDC(NDS)-0833, 2021). A site's number counts its element's sites in the structure's order.", "Spin–orbit coupling is left out, which can move the gradients at and beside Yb. In our tests it moved some heavy elements' by next to nothing, and Bi's in Bi₂Se₃ by over half.", "The gradients are those of the magnetic state, whose order, uneven filling of the orbitals or slight distortion can give a site a gradient or an asymmetry that the structure's symmetry forbids. Where it makes a site's atoms differ, the largest is given. An NQR line leaves out the hyperfine field of that order, which would split it.", "The remaining notes are on the crystal's structure and ground state.", "r²SCAN binds trivalent Yb too weakly, by about 0.6 eV for each Yb atom beyond its usual error, and divalent YbCl₂ by 0.4, in our tests against measurement.", "r²SCAN puts ytterbium's filled 4f states too high, which often closes a gap, and then makes its magnetic order unreliable."], "caution": "Some of these results are doubtful; see the notes after them.", "values": {"sites": {"Li": {"Vzz_1e21_V_per_m2": 0.06, "asymmetry": 0.28, "Vzz_axis": "along c", "isotope": "7Li", "quadrupole_coupling_size_MHz": 0.058, "highest_NQR_line_MHz": 0.029}, "Sr": {"Vzz_1e21_V_per_m2": 5.29, "asymmetry": 0.53, "isotope": "87Sr", "quadrupole_coupling_size_MHz": 39.0, "highest_NQR_line_MHz": 6.35}, "Yb": {"Vzz_1e21_V_per_m2": null}, "P1": {"Vzz_1e21_V_per_m2": 10.9, "asymmetry": 0.08}, "P2": {"Vzz_1e21_V_per_m2": 2.3, "asymmetry": 0.0}}}, "structure": {"cell": {"a": 4.121, "b": 6.988, "c": 13.971}, "sites": [["Li", "8l", 0, 0.3068, 0.3216], ["Sr", "2a", 0, 0, 0], ["Yb", "4j", 0.5, 0, 0.3756], ["P", "4h", 0, 0.17, 0.5], ["P", "4i", 0, 0, 0.2223]], "relaxed_in": "r²SCAN", "starting_structure": "a calculated one from the Open Quantum Materials Database"}, "ground_state": {"method": "r²SCAN", "program": "dft", "energy_above_hull_meV_per_atom": 38, "magnetic_order": "ferromagnetic", "kind_of_order_is_decided_in_this_method": false}, "notes_on_the_results": {"notes": ["In 10²¹ V/m², Vzz comes out as +17.8 (asymmetry 0.19) at Yb. That isn't given as a value, since the f shell may be partly filled, and this calculation can't be relied on for which of its orbitals are filled.", "At Sr, P1 and P2, a coarser mesh of k-points may change the gradient by up to a quarter, or by 0.04 × 10²¹ V/m² where it is small.", "The remaining notes are on the crystal's structure and ground state.", "The magnetic order is undecided, since the lowest states are too close to rank with confidence. DFT often gives a metal weak moments that the real one lacks, so this one's may not be real.", "Spin–orbit coupling takes the ground state's density of states at the Fermi level from 0.52 to 1.94 per eV per atom. So large a change may come from a sharp peak, and is then unreliable.", "Spin–orbit coupling takes the ground state's largest spin moment from 0.19 to 0.10 μB.", "Its moment on Yb probably comes from its 4f states lying too high, since divalent Yb has none."]}, "run_times": {"this_property": ["r²SCAN single point with electric field gradients, 2 runs (11 atoms, spin-polarised): 29 s (432 k-points) and 60 s (1,024 k-points) on 16 vCPUs (Intel Xeon)."]}}